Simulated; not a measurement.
{"material": "amorphous Mg₂Ta₂O₇ on monolayer WS₂", "family": "amorphous insulators on monolayer channels", "design": {"channel": "WS2", "host": "Ta", "guest": "Mg", "share": 0.5, "nitrogen": 0}, "what": "one periodic stack of amorphous Mg₂Ta₂O₇ and monolayer WS₂, with two interfaces", "formula": "Mg22Ta22W12H8O81S24", "method": "A stack is periodic, with one perfect trigonal prismatic sheet of 12 formula units between the two faces of a film of the insulator. The film was melted and quenched alone by the learned potential PET-MAD, with every mass set to 25 u, and four hydrogens on each face, which extra anions balance (two H₂O in an oxide). Restraints kept it within 21 Å, the anions apart, and each hydrogen on an anion near its face. That potential, with D3's dispersion, laid the sheet on the film and set the stack's height. Then r²SCAN+rVV10 relaxed its atoms for up to about eight steps at Γ, and r²SCAN at one other k-point lined up the sheet and the film's middle by the potentials at their atoms. The insulator's edges are medians over 6 cells of the glass alone, which PET-MAD quenched and r²SCAN relaxed. They are from PBE0 with 1/ε∞ of exact exchange, in one snapshot of PET-MAD's zero-point and 300 K vibrations. The sheet is cut from the 2H crystal, as r²SCAN+rVV10 relaxes that. Its edges are the free sheet's in HSE06, each moved as spin–orbit coupling moves r²SCAN's. The code is our DFT code, but for the crystal, the spin–orbit shifts and the glass's ε∞, which are VASP's.", "check_against_measurements": {"summary": "This method failed its check, against 20 barriers for holes by photoemission on MoS₂ and WS₂ of one or more layers. A change of insulator was 1.31 eV off (root mean square), where 0.5 was allowed and predicting no change gives 1.28. The values were 1.0 eV off, and the worst, one each of TiO₂ and ZnO, 2.5 eV. Three changes of channel on silica were 0.95 eV off, against 0.57. Six conduction edges by internal photoemission were from 0.4 eV too low to 1.4 eV too high. These figures are from before hydrogen was tethered to the anions in the melt. The channel's gap, which the barrier for electrons subtracts, is unchecked, as are the density, the permittivity and the bonds.", "properties": {}}, "caveats": ["The barriers rest on the dipoles of the film's faces, which the potential and the assumed amount of hydrogen set, and the standard errors leave that out. The potential feels no long-range field, and nothing keeps a film unpolarised. So a stack's barriers are for the film's middle, between faces whose own can differ by 2 eV. An insulator that is grown on a sheet may meet it quite differently, and its screening of the sheet's gap isn't included.", "A stack has a gap if r²SCAN gives it over 0.3 eV at its one k-point. The others are averaged in, and the mean is unsound if they are the majority.", "By our own rule, a cell is partly crystallised if its cations' strongest Bragg peak is over half a perfect crystal's. Glassy ones have 0.15 to 0.4 of it, and some lie between.", "The hybrid's gaps of these glasses can miss those of real films by about 2 eV either way. Silica's is 9.9 eV against a measured 8.9 (Afanas'ev and Stesmans, 2000).", "The quick quench leaves defects in some films, such as molecules of water, or silicon with under four anions."], "this_stack": {"electron_barrier_ev": 1.584, "hole_barrier_ev": 2.617, "r2scan_gap_at_one_k_point_ev": 2.452}, "mean_of_all_stacks": {"electron_barrier_ev": 1.782, "hole_barrier_ev": 2.42, "percent_with_a_gap": 100.0}, "partly_crystallised": false, "strongest_bragg_peak_of_the_cations": 0.246, "closest_pair_across_without_hydrogen": {"atoms": "S–O", "angstrom": 2.97}, "hydrogens_on_no_anion": 0, "oxygens_with_two_or_more_hydrogens": 1, "quench_ps": 15.3, "structure_from_learned_potential": {"lattice_angstrom": [[10.97, 0.0, 0.0], [-5.485, 9.5, 0.0], [0.0, 0.0, 24.146]], "sites_fractional": [["W", 0.1481, 0.6602, 0.0512], ["S", 0.8126, 0.3257, 0.9872], ["S", 0.8153, 0.3278, 0.1166], ["W", 0.3141, 0.9938, 0.0512], ["S", 0.9809, 0.6605, 0.9872], ["S", 0.9814, 0.6602, 0.1162], ["W", 0.1466, 0.159, 0.0511], ["S", 0.8138, 0.8275, 0.988], ["S", 0.8151, 0.828, 0.1166], ["W", 0.3135, 0.4936, 0.052], ["S", 0.9802, 0.1601, 0.9866], ["S", 0.9806, 0.1621, 0.1149], ["W", 0.4812, 0.8272, 0.0521], ["S", 0.1482, 0.4939, 0.9866], ["S", 0.1472, 0.4942, 0.1161], ["W", 0.4809, 0.3264, 0.0516], ["S", 0.1467, 0.993, 0.9866], ["S", 0.148, 0.9941, 0.116], ["W", 0.6475, 0.6598, 0.0524], ["S", 0.3141, 0.327, 0.987], ["S", 0.3121, 0.3254, 0.1156], ["W", 0.8141, 0.9943, 0.0519], ["S", 0.4808, 0.6592, 0.988], ["S", 0.4807, 0.6603, 0.1169], ["W", 0.6468, 0.1604, 0.0523], ["S", 0.3152, 0.8268, 0.9864], ["S", 0.3138, 0.827, 0.116], ["W", 0.8143, 0.493, 0.0516], ["S", 0.4812, 0.1607, 0.9867], ["S", 0.4797, 0.1604, 0.1166], ["W", 0.9817, 0.8275, 0.052], ["S", 0.6475, 0.4933, 0.9871], ["S", 0.6484, 0.4933, 0.1162], ["W", 0.9809, 0.328, 0.0511], ["S", 0.648, 0.995, 0.9879], ["S", 0.6478, 0.9938, 0.1169], ["Ta", 0.3095, 0.4232, 0.6565], ["O", 0.6023, 0.5814, 0.3212], ["O", 0.4773, 0.4513, 0.2264], ["O", 0.0105, 0.1782, 0.326], ["O", 0.0136, 0.5315, 0.5634], ["O", 0.1235, 0.5564, 0.4493], ["O", 0.4174, 0.3834, 0.7043], ["Mg", 0.8078, 0.6205, 0.4692], ["Mg", 0.5901, 0.9324, 0.8115], ["O", 0.0739, 0.3323, 0.5402], ["Mg", 0.7891, 0.4995, 0.8569], ["Mg", 0.5114, 0.3915, 0.7763], ["Mg", 0.4233, 0.1685, 0.4401], ["O", 0.316, 0.4955, 0.4935], ["O", 0.3454, 0.4709, 0.3616], ["O", 0.1275, 0.2767, 0.6753], ["O", 0.6479, 0.0963, 0.7618], ["O", 0.0595, 0.008, 0.3746], ["O", 0.4626, 0.0397, 0.3182], ["Mg", 0.7705, 0.2939, 0.4453], ["Ta", 0.2878, 0.9102, 0.3414], ["O", 0.9026, 0.056, 0.5751], ["O", 0.7358, 0.1397, 0.2889], ["O", 0.1834, 0.9492, 0.2869], ["Ta", 0.8952, 0.6388, 0.7123], ["O", 0.748, 0.8814, 0.783], ["O", 0.4597, 0.0081, 0.8417], ["O", 0.8443, 0.037, 0.6807], ["Ta", 0.9064, 0.9684, 0.7355], ["O", 0.5916, 0.803, 0.2984], ["Ta", 0.8248, 0.4187, 0.5876], ["O", 0.942, 0.4699, 0.8776], ["Mg", 0.1063, 0.3167, 0.7517], ["O", 0.8171, 0.7571, 0.712], ["O", 0.1754, 0.4306, 0.8243], ["O", 0.9516, 0.3628, 0.7565], ["O", 0.5665, 0.3081, 0.2878], ["O", 0.8265, 0.7273, 0.3978], ["Ta", 0.5969, 0.1069, 0.5474], ["Ta", 0.9608, 0.1082, 0.4041], ["O", 0.2757, 0.526, 0.7173], ["O", 0.8058, 0.7906, 0.5893], ["O", 0.3516, 0.1105, 0.6434], ["Ta", 0.002, 0.5365, 0.3859], ["O", 0.4735, 0.3363, 0.3895], ["O", 0.0721, 0.7243, 0.3679], ["Ta", 0.0688, 0.0337, 0.2934], ["Mg", 0.1742, 0.0676, 0.7909], ["Mg", 0.3628, 0.5796, 0.7962], ["O", 0.4336, 0.0771, 0.5149], ["O", 0.1619, 0.0863, 0.5285], ["Ta", 0.9819, 0.9344, 0.545], ["O", 0.5452, 0.5796, 0.7932], ["Mg", 0.7696, 0.2612, 0.7162], ["O", 0.2621, 0.2537, 0.2947], ["O", 0.6259, 0.6069, 0.485], ["O", 0.5696, 0.7626, 0.5487], ["Ta", 0.0429, 0.4904, 0.8151], ["O", 0.3283, 0.5547, 0.268], ["O", 0.0497, 0.0848, 0.2209], ["O", 0.885, 0.8698, 0.2922], ["O", 0.9051, 0.9924, 0.4759], ["O", 0.7736, 0.9489, 0.3847], ["O", 0.5746, 0.9788, 0.603], ["O", 0.8737, 0.5573, 0.7807], ["O", 0.3256, 0.9612, 0.7436], ["O", 0.294, 0.5624, 0.605], ["O", 0.6122, 0.3301, 0.8382], ["Mg", 0.5893, 0.7256, 0.7319], ["O", 0.7843, 0.2783, 0.5269], ["O", 0.3146, 0.8247, 0.6474], ["O", 0.279, 0.302, 0.5903], ["O", 0.8651, 0.4952, 0.4422], ["O", 0.5431, 0.7101, 0.4018], ["O", 0.5234, 0.4979, 0.614], ["O", 0.4541, 0.772, 0.768], ["Ta", 0.4884, 0.1212, 0.7778], ["O", 0.9009, 0.2309, 0.4299], ["Ta", 0.2303, 0.2953, 0.5108], ["O", 0.8241, 0.3915, 0.3466], ["O", 0.7622, 0.5391, 0.552], ["Ta", 0.43, 0.6706, 0.3324], ["Mg", 0.0437, 0.8554, 0.4194], ["Ta", 0.1755, 0.5467, 0.5219], ["O", 0.0898, 0.4652, 0.3384], ["Mg", 0.5327, 0.3255, 0.6584], ["Mg", 0.6535, 0.853, 0.4632], ["Ta", 0.2117, 0.935, 0.6665], ["O", 0.813, 0.6837, 0.8733], ["O", 0.9753, 0.7988, 0.4959], ["Mg", 0.2857, 0.7252, 0.7237], ["O", 0.5484, 0.7562, 0.6556], ["Mg", 0.2653, 0.8639, 0.8269], ["O", 0.0842, 0.721, 0.6977], ["Ta", 0.1656, 0.3761, 0.2937], ["O", 0.1219, 0.9123, 0.8411], ["O", 0.3665, 0.1996, 0.796], ["O", 0.4017, 0.3024, 0.4938], ["Ta", 0.7373, 0.7795, 0.3452], ["O", 0.6001, 0.2899, 0.7286], ["Mg", 0.359, 0.1709, 0.565], ["Ta", 0.4229, 0.7655, 0.6023], ["O", 0.8526, 0.2979, 0.6385], ["Mg", 0.8853, 0.1601, 0.5104], ["Mg", 0.7269, 0.9174, 0.6157], ["Mg", 0.6787, 0.7294, 0.8425], ["Mg", 0.4593, 0.5043, 0.4352], ["O", 0.3099, 0.739, 0.5345], ["Mg", 0.9745, 0.2155, 0.6253], ["O", 0.1389, 0.2285, 0.4417], ["O", 0.0277, 0.1209, 0.7806], ["Ta", 0.6416, 0.6272, 0.5628], ["O", 0.6668, 0.0281, 0.4956], ["O", 0.1781, 0.6766, 0.7985], ["O", 0.275, 0.9799, 0.4087], ["O", 0.0877, 0.9685, 0.7174], ["O", 0.6009, 0.1851, 0.4054], ["Ta", 0.6523, 0.2251, 0.3295], ["Ta", 0.4598, 0.3874, 0.3191], ["O", 0.3225, 0.7562, 0.3464], ["O", 0.0795, 0.3344, 0.229], ["O", 0.6067, 0.2681, 0.5933], ["O", 0.592, 0.8242, 0.8759], ["O", 0.0875, 0.9011, 0.6079], ["O", 0.7957, 0.5, 0.6596], ["H", 0.4327, 0.5097, 0.2247], ["H", 0.8338, 0.1654, 0.2869], ["H", 0.0532, 0.1748, 0.2122], ["H", 0.4235, 0.3738, 0.2012], ["H", 0.0285, 0.8434, 0.853], ["H", 0.5727, 0.8405, 0.9128], ["H", 0.8399, 0.7186, 0.9105], ["H", 0.5506, 0.2879, 0.8695]]}, "structure_after_r2scan": {"lattice_angstrom": [[10.97, 0.0, 0.0], [-5.485, 9.5, 0.0], [0.0, 0.0, 24.146]], "sites_fractional": [["W", 0.1275, 0.6637, 0.0498], ["S", 0.7911, 0.3282, 0.9858], ["S", 0.7947, 0.3317, 0.1158], ["W", 0.2933, 0.9973, 0.0498], ["S", 0.9609, 0.6639, 0.9852], ["S", 0.9609, 0.6638, 0.115], ["W", 0.1257, 0.1629, 0.05], ["S", 0.7939, 0.8317, 0.9859], ["S", 0.7942, 0.8308, 0.1156], ["W", 0.2931, 0.4972, 0.0505], ["S", 0.9589, 0.1634, 0.9848], ["S", 0.9596, 0.1649, 0.1146], ["W", 0.4601, 0.8303, 0.0507], ["S", 0.1278, 0.4971, 0.9849], ["S", 0.1266, 0.4977, 0.1152], ["W", 0.4601, 0.3306, 0.0502], ["S", 0.1266, 0.9971, 0.9848], ["S", 0.1272, 0.9967, 0.1148], ["W", 0.6272, 0.6641, 0.0503], ["S", 0.293, 0.3304, 0.9853], ["S", 0.2919, 0.3292, 0.115], ["W", 0.7935, 0.9978, 0.0507], ["S", 0.4596, 0.6633, 0.9855], ["S", 0.4604, 0.6634, 0.1157], ["W", 0.6263, 0.1646, 0.0515], ["S", 0.2943, 0.8306, 0.9849], ["S", 0.293, 0.8305, 0.1151], ["W", 0.794, 0.4969, 0.05], ["S", 0.4609, 0.1646, 0.9854], ["S", 0.4584, 0.1638, 0.1158], ["W", 0.9607, 0.8308, 0.0503], ["S", 0.6267, 0.497, 0.9851], ["S", 0.6286, 0.4978, 0.1146], ["W", 0.9601, 0.331, 0.0499], ["S", 0.6265, 0.9992, 0.9869], ["S", 0.6267, 0.997, 0.1161], ["Ta", 0.3226, 0.431, 0.6593], ["O", 0.6074, 0.5838, 0.3222], ["O", 0.4817, 0.4473, 0.2266], ["O", 0.0143, 0.1803, 0.326], ["O", 0.0236, 0.5362, 0.5631], ["O", 0.1322, 0.5591, 0.4499], ["O", 0.4316, 0.3896, 0.7051], ["Mg", 0.8164, 0.6252, 0.4698], ["Mg", 0.6059, 0.945, 0.809], ["O", 0.0821, 0.3356, 0.5409], ["Mg", 0.7942, 0.5028, 0.8601], ["Mg", 0.5025, 0.3879, 0.7816], ["Mg", 0.4269, 0.1687, 0.4416], ["O", 0.3236, 0.497, 0.4939], ["O", 0.3526, 0.4731, 0.3638], ["O", 0.1399, 0.2985, 0.6836], ["O", 0.6309, 0.0696, 0.7451], ["O", 0.0679, 0.0134, 0.3742], ["O", 0.4645, 0.0427, 0.3188], ["Mg", 0.7774, 0.2983, 0.4436], ["Ta", 0.2913, 0.9093, 0.3419], ["O", 0.9148, 0.0629, 0.5756], ["O", 0.74, 0.1414, 0.2899], ["O", 0.186, 0.9477, 0.2873], ["Ta", 0.901, 0.6191, 0.7139], ["O", 0.7262, 0.8619, 0.7746], ["O", 0.4825, 0.0284, 0.8362], ["O", 0.8669, 0.0389, 0.6814], ["Ta", 0.8985, 0.9418, 0.7351], ["O", 0.5982, 0.8048, 0.2989], ["Ta", 0.8341, 0.421, 0.5857], ["O", 0.9355, 0.4514, 0.8791], ["Mg", 0.0782, 0.2637, 0.7604], ["O", 0.828, 0.738, 0.7178], ["O", 0.161, 0.4029, 0.8212], ["O", 0.9328, 0.322, 0.7591], ["O", 0.5732, 0.3116, 0.2896], ["O", 0.8327, 0.7301, 0.3981], ["Ta", 0.6021, 0.1102, 0.5472], ["Ta", 0.97, 0.1134, 0.4051], ["O", 0.3273, 0.5678, 0.713], ["O", 0.8141, 0.797, 0.5899], ["O", 0.3544, 0.1061, 0.6453], ["Ta", 0.0094, 0.5386, 0.3875], ["O", 0.4786, 0.3354, 0.3902], ["O", 0.0776, 0.7254, 0.3686], ["Ta", 0.0741, 0.0348, 0.2931], ["Mg", 0.1749, 0.0314, 0.792], ["Mg", 0.34, 0.5705, 0.8007], ["O", 0.4374, 0.0788, 0.5159], ["O", 0.1706, 0.0897, 0.5294], ["Ta", 0.9897, 0.9376, 0.5452], ["O", 0.5219, 0.5736, 0.7978], ["Mg", 0.7669, 0.2446, 0.7108], ["O", 0.2667, 0.2556, 0.2958], ["O", 0.6341, 0.6088, 0.4857], ["O", 0.5781, 0.7663, 0.5481], ["Ta", 0.0248, 0.4632, 0.8141], ["O", 0.3378, 0.553, 0.2696], ["O", 0.0548, 0.0908, 0.2216], ["O", 0.8912, 0.871, 0.2921], ["O", 0.9111, 0.9958, 0.4759], ["O", 0.7821, 0.9533, 0.3846], ["O", 0.5817, 0.983, 0.6027], ["O", 0.8805, 0.5331, 0.7819], ["O", 0.3178, 0.9391, 0.741], ["O", 0.3033, 0.5647, 0.6032], ["O", 0.6068, 0.3591, 0.8445], ["Mg", 0.5453, 0.7116, 0.7344], ["O", 0.7892, 0.2827, 0.5254], ["O", 0.3202, 0.8228, 0.6455], ["O", 0.2779, 0.3011, 0.5935], ["O", 0.8741, 0.5001, 0.4439], ["O", 0.5518, 0.713, 0.4027], ["O", 0.5301, 0.4993, 0.6134], ["O", 0.4319, 0.7763, 0.7837], ["Ta", 0.4828, 0.1084, 0.7679], ["O", 0.9105, 0.2367, 0.4305], ["Ta", 0.2366, 0.2971, 0.513], ["O", 0.8282, 0.3886, 0.3506], ["O", 0.7729, 0.5454, 0.553], ["Ta", 0.4374, 0.6721, 0.3338], ["Mg", 0.0505, 0.8589, 0.4189], ["Ta", 0.1872, 0.5527, 0.5227], ["O", 0.0953, 0.4677, 0.3384], ["Mg", 0.5564, 0.3438, 0.6602], ["Mg", 0.6628, 0.8592, 0.4636], ["Ta", 0.2132, 0.9281, 0.6643], ["O", 0.8186, 0.6906, 0.8686], ["O", 0.9821, 0.8034, 0.4953], ["Mg", 0.2798, 0.7246, 0.723], ["O", 0.563, 0.7664, 0.6558], ["Mg", 0.3036, 0.8404, 0.8252], ["O", 0.0869, 0.7072, 0.6947], ["Ta", 0.169, 0.3774, 0.2937], ["O", 0.1575, 0.8891, 0.8437], ["O", 0.3617, 0.1859, 0.7876], ["O", 0.4109, 0.3084, 0.496], ["Ta", 0.7442, 0.7832, 0.3457], ["O", 0.6089, 0.29, 0.7302], ["Mg", 0.3703, 0.1779, 0.5681], ["Ta", 0.4329, 0.768, 0.6023], ["O", 0.8636, 0.2983, 0.6354], ["Mg", 0.8919, 0.165, 0.5112], ["Mg", 0.7382, 0.927, 0.6171], ["Mg", 0.6717, 0.725, 0.8404], ["Mg", 0.4661, 0.5054, 0.4369], ["O", 0.3208, 0.7444, 0.5337], ["Mg", 0.998, 0.2263, 0.6254], ["O", 0.1469, 0.2297, 0.443], ["O", 0.0152, 0.0744, 0.788], ["Ta", 0.6503, 0.632, 0.5632], ["O", 0.6759, 0.0331, 0.496], ["O", 0.1679, 0.6458, 0.7969], ["O", 0.2794, 0.9799, 0.4091], ["O", 0.089, 0.9554, 0.7153], ["O", 0.6043, 0.1829, 0.4069], ["Ta", 0.655, 0.2242, 0.331], ["Ta", 0.4641, 0.3894, 0.3202], ["O", 0.3291, 0.7572, 0.3471], ["O", 0.086, 0.3414, 0.2287], ["O", 0.6122, 0.2698, 0.5935], ["O", 0.631, 0.8578, 0.8755], ["O", 0.0922, 0.8958, 0.6049], ["O", 0.7946, 0.4898, 0.659], ["H", 0.4379, 0.5064, 0.2247], ["H", 0.8333, 0.1534, 0.2939], ["H", 0.0542, 0.1783, 0.2125], ["H", 0.4237, 0.3663, 0.2036], ["H", 0.0664, 0.8207, 0.8575], ["H", 0.6648, 0.9096, 0.9092], ["H", 0.8525, 0.7357, 0.904], ["H", 0.5462, 0.2942, 0.8722]]}, "definitions": "The barrier for holes is the channel's valence edge less the insulator's, and that for electrons is the insulator's conduction edge less the channel's. By our own rule, the glass's valence edge passes over one filled level for every 20 anions, which in oxides usually puts it 0.2 to 0.7 eV under the highest, and with nitrogen can put it further. Its conduction edge passes over up to as many empty levels that are spread over fewer than ten atoms.", "run_times": ["r²SCAN and HSE06 on the channel in our DFT code, 2 runs (3 to 12 atoms): 22 to 28 s each on 16 vCPUs (AMD EPYC, Intel Xeon).", "melt, quench and vibrations of the glass with PET-MAD, 6 runs (110 atoms): 1,496 to 3,610 s each on 4 vCPUs (AMD EPYC).", "r²SCAN relaxation of the glass in our DFT code, 6 runs (110 atoms): 138 to 618 s each on 16 vCPUs (AMD EPYC, Intel Xeon).", "levels of the glass in our DFT code, once with HSE06 and twice with dielectric-dependent PBE0, 6 runs (110 atoms): 251 to 332 s each on 16 vCPUs (AMD EPYC).", "melt and quench of the film with PET-MAD, 16 runs (133 atoms): 2,240 to 2,686 s each on 4 vCPUs (AMD EPYC).", "relaxation of the sheet on the film with PET-MAD and D3, 16 runs (169 atoms): 433 to 660 s each on 4 vCPUs (AMD EPYC).", "r²SCAN+rVV10 relaxation of the stack in our DFT code, 16 runs (169 atoms): 65 to 116 s each on 16 vCPUs (AMD EPYC, Intel Xeon)."]}